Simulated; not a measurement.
{"formula": "Tl2CdBr3F", "space_group": "Immm", "property": "spin–orbit splittings at the band edges", "method": {"name": "r²SCAN with spin–orbit coupling", "program": "dft", "known_error": "In our tests on 11 semiconductors with no atom heavier than tellurium, r²SCAN's split-off energies were typically 5% under the measured ones (in Carrier and Wei, arXiv:cond-mat/0403409), while its gaps are usually too narrow, and its spin splittings have had only one test against measurement (Sakano et al., arXiv:1205.3005)."}, "notes": ["The bands, and so the gap, were made self-consistent with spin–orbit coupling, with no atom moved.", "The crystal has an inversion, which with time reversal keeps every level twofold, so no band's spins are split.", "Coordinates of k are in the reciprocal axes of the conventional cell.", "The remaining notes are on the crystal's structure and ground state.", "Without spin–orbit coupling, the gap in r²SCAN+rVV10 of a halide of Tl or Pb is typically about 10% too narrow.", "With spin–orbit coupling a gap in r²SCAN+rVV10 is usually too narrow, so it needn't be nearer the real one than the gap without."], "structure": {"cell": {"a": 4.315, "b": 5.425, "c": 17.179}, "sites": [["Tl", "4i", 0, 0, 0.3524], ["Cd", "2a", 0, 0, 0], ["Br", "2d", 0.5, 0, 0.5], ["Br", "4i", 0, 0, 0.1628], ["F", "2b", 0, 0.5, 0.5]], "relaxed_in": "r²SCAN+rVV10", "starting_structure": "a calculated one from the Alexandria database"}, "values": {"r²SCAN_gap_without_the_coupling_eV": 2.91, "r²SCAN_gap_with_the_coupling_eV": 2.61, "valence_top_at": "zone-boundary point k = (0, 0.5, 0.5)", "conduction_bottom_at": "zone-boundary point k = (0.5, 0, 0.5)", "valence_spin_splitting_meV": 0, "valence_spin_splitting_coefficient_α_eV_Å": 0, "conduction_spin_splitting_meV": 0, "conduction_spin_splitting_coefficient_α_eV_Å": 0}, "ground_state": {"method": "r²SCAN+rVV10", "program": "dft", "energy_above_hull_meV_per_atom": 50, "magnetic_order": "none"}, "notes_on_the_results": {"notes": ["Without the coupling, neither edge is a threefold level that lies clear of the other bands, so no split-off energy is given."]}, "run_times": {"this_property": ["r²SCAN single point, 2 runs (7 atoms): 10 s (64 k-points) and 19 s (240 k-points) on 4 vCPUs (Intel Xeon).", "r²SCAN single point with band energies, 2 runs (7 atoms, 64 k-points): 11 s (bands at 21 k-points) and 18 s (bands at 60 k-points) on 4 vCPUs (Intel Xeon).", "r²SCAN+SOC single point with band energies (7 atoms, 64 k-points, with a search for the band edges over many further k-points): 11 s on 16 vCPUs (Intel Xeon).", "Together these used 6.8 vCPU-minutes."]}}